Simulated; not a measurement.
{"material": "amorphous Al₂Sn₂O₇ on GaN", "family": "amorphous insulators on GaN and silicon carbide", "design": {"channel": "GaN", "host": "Al", "guest": "Sn", "share": 0.5, "nitrogen": 0}, "what": "one periodic stack of amorphous Al₂Sn₂O₇ and GaN(0001), with two interfaces", "formula": "Al22Ga120Sn22H18N120O86", "method": "Quenched from the melt with the learned potential PET-MAD, and partly relaxed in r²SCAN with the channel's inner planes held. The barriers use this stack's line-up, HSE06 edges for the channel, and dielectric-dependent PBE0 edges for the vibrating glass. The channel is two mirrored halves, whose backs are capped with hydrogen and face each other across a gap.", "check_against_measurements": {"summary": "Barriers for holes were compared with 18 photoemission values from three groups, mostly of simple oxides on GaN. A change of insulator within one group's values was 0.63 eV off, against 1.03 eV for predicting no change, but among the metal oxides alone it was hardly better than predicting no change. Barriers for electrons failed the same check (1.6 eV off, no better than no change), and oxynitrides, the interface's own dipole and the other properties are unchecked.", "properties": {"barrier for holes": {"bar": "missed, with an error in a change of 0.63 eV, where 0.5 was allowed and predicting no change gives 1.03", "least_change_taken_as_resolved": "0.65 eV"}}, "failed": {"barrier for electrons": "an error in a change of 1.63 eV, against a bar of 0.50 and 1.60 for predicting no change"}}, "known_limit": "Against 12 measured cases on GaN and SiC, ten of this method's conduction edges were within about 0.8 eV, as often high as low. MgO's was about 3 eV too low, and that of an oxide of Al and Ti 1.5 eV too high. So a change in the barrier for electrons between insulators was no better than predicting none.", "caveats": ["By our own rule, a cell is partly crystallised if its cations' strongest Bragg peak is over half a perfect crystal's. Glassy ones have 0.15 to 0.4 of it, and some lie between.", "The hybrid's gaps of these glasses can miss those of real films by about 2 eV either way. Silica's is 9.9 eV against a measured 8.9 (Afanas'ev and Stesmans, 2000), and MgO's barriers on GaN are 2.3 eV for holes and 0.1 for electrons, against a measured 1.2 and 2.8 (Supardan and colleagues, 2019)."], "against_photoemission": "This very pair wasn't compared. In the check's Al₂O₃ on GaN, the insulator's conduction edge over the channel's valence edge is 0.13 eV above the median of 3 series of measurements (whose values span 0.8 eV), and the barrier for holes is within 0.1 eV of the median of 2 series of measurements (whose values span 0.8 eV). In the check's Al₀.₆₄Ti₀.₃₆O₁.₆₈ on GaN, the insulator's conduction edge over the channel's valence edge is 1.55 eV above one group's measured value, and the barrier for holes is 0.66 eV above one group's measured value. This design may miss by another amount.", "quench_ps": 13.8, "partly_crystallised": false, "strongest_bragg_peak_of_the_cations": 0.231, "barriers_ev": {"electrons": -0.169, "holes": 1.352}, "r2scan_gap_at_one_k_point_ev": 2.304, "largest_force_left_ev_angstrom": 0.076, "structure_from_learned_potential": {"lattice_angstrom": [[9.567, 5.524, 0.0], [-9.567, 5.524, 0.0], [0.0, 0.0, 46.258]], "sites_fractional": [["Ga", 0.9982, 0.5, 0.6061], ["Ga", 0.1681, 0.8338, 0.6059], ["Ga", 0.0024, 0.0002, 0.6048], ["Ga", 0.1615, 0.3325, 0.6075], ["Ga", 0.335, 0.6682, 0.6072], ["Ga", 0.3283, 0.1668, 0.6062], ["Ga", 0.5121, 0.5039, 0.6112], ["Ga", 0.6627, 0.8336, 0.6052], ["Ga", 0.4987, 0.9986, 0.6061], ["Ga", 0.6618, 0.3274, 0.6043], ["Ga", 0.8361, 0.6714, 0.6052], ["Ga", 0.832, 0.1668, 0.6064], ["N", 0.1669, 0.6667, 0.5923], ["N", 0.3328, 0.0013, 0.5922], ["N", 0.1664, 0.1716, 0.5918], ["N", 0.3388, 0.4998, 0.5962], ["N", 0.496, 0.8335, 0.5919], ["N", 0.4962, 0.3353, 0.593], ["N", 0.6675, 0.6665, 0.5925], ["N", 0.8329, 0.9982, 0.5925], ["N", 0.6647, 0.1623, 0.5917], ["N", 0.8304, 0.4995, 0.5932], ["N", 0.0037, 0.8344, 0.5915], ["N", 0.9979, 0.3346, 0.5919], ["Ga", 0.167, 0.6669, 0.5505], ["Ga", 0.3334, 0.0002, 0.5504], ["Ga", 0.1671, 0.168, 0.5502], ["Ga", 0.3349, 0.4997, 0.5521], ["Ga", 0.499, 0.8333, 0.5502], ["Ga", 0.4987, 0.3343, 0.5509], ["Ga", 0.6659, 0.6656, 0.5506], ["Ga", 0.8332, 0.9998, 0.5505], ["Ga", 0.6665, 0.1655, 0.5501], ["Ga", 0.8334, 0.5001, 0.5505], ["Ga", 0.0009, 0.8336, 0.5498], ["Ga", 0.9998, 0.3334, 0.5504], ["N", 0.0, 0.5, 0.5366], ["N", 0.1667, 0.8333, 0.5366], ["N", 0.0, 0.0, 0.5366], ["N", 0.1667, 0.3333, 0.5366], ["N", 0.3333, 0.6667, 0.5366], ["N", 0.3333, 0.1667, 0.5366], ["N", 0.5, 0.5, 0.5366], ["N", 0.6667, 0.8333, 0.5366], ["N", 0.5, 0.0, 0.5366], ["N", 0.6667, 0.3333, 0.5366], ["N", 0.8333, 0.6667, 0.5366], ["N", 0.8333, 0.1667, 0.5366], ["Ga", 0.0, 0.5, 0.4943], ["Ga", 0.1667, 0.8333, 0.4943], ["Ga", 0.0, 0.0, 0.4943], ["Ga", 0.1667, 0.3333, 0.4943], ["Ga", 0.3333, 0.6667, 0.4943], ["Ga", 0.3333, 0.1667, 0.4943], ["Ga", 0.5, 0.5, 0.4943], ["Ga", 0.6667, 0.8333, 0.4943], ["Ga", 0.5, 0.0, 0.4943], ["Ga", 0.6667, 0.3333, 0.4943], ["Ga", 0.8333, 0.6667, 0.4943], ["Ga", 0.8333, 0.1667, 0.4943], ["N", 0.1667, 0.6667, 0.4804], ["N", 0.3333, 1.0, 0.4804], ["N", 0.1667, 0.1667, 0.4804], ["N", 0.3333, 0.5, 0.4804], ["N", 0.5, 0.8333, 0.4804], ["N", 0.5, 0.3333, 0.4804], ["N", 0.6667, 0.6667, 0.4804], ["N", 0.8333, 1.0, 0.4804], ["N", 0.6667, 0.1667, 0.4804], ["N", 0.8333, 0.5, 0.4804], ["N", 0.0, 0.8333, 0.4804], ["N", 1.0, 0.3333, 0.4804], ["Ga", 0.1667, 0.6667, 0.4381], ["Ga", 0.3333, 1.0, 0.4381], ["Ga", 0.1667, 0.1667, 0.4381], ["Ga", 0.3333, 0.5, 0.4381], ["Ga", 0.5, 0.8333, 0.4381], ["Ga", 0.5, 0.3333, 0.4381], ["Ga", 0.6667, 0.6667, 0.4381], ["Ga", 0.8333, 1.0, 0.4381], ["Ga", 0.6667, 0.1667, 0.4381], ["Ga", 0.8333, 0.5, 0.4381], ["Ga", 0.0, 0.8333, 0.4381], ["Ga", 1.0, 0.3333, 0.4381], ["N", 0.0, 0.5, 0.4243], ["N", 0.1667, 0.8333, 0.4243], ["N", 0.0, 0.0, 0.4243], ["N", 0.1667, 0.3333, 0.4243], ["N", 0.3333, 0.6667, 0.4243], ["N", 0.3333, 0.1667, 0.4243], ["N", 0.5, 0.5, 0.4243], ["N", 0.6667, 0.8333, 0.4243], ["N", 0.5, 0.0, 0.4243], ["N", 0.6667, 0.3333, 0.4243], ["N", 0.8333, 0.6667, 0.4243], ["N", 0.8333, 0.1667, 0.4243], ["Ga", 0.0, 0.5, 0.382], ["Ga", 0.1667, 0.8333, 0.382], ["Ga", 0.0, 0.0, 0.382], ["Ga", 0.1667, 0.3333, 0.382], ["Ga", 0.3333, 0.6667, 0.382], ["Ga", 0.3333, 0.1667, 0.382], ["Ga", 0.5, 0.5, 0.382], ["Ga", 0.6667, 0.8333, 0.382], ["Ga", 0.5, 0.0, 0.382], ["Ga", 0.6667, 0.3333, 0.382], ["Ga", 0.8333, 0.6667, 0.382], ["Ga", 0.8333, 0.1667, 0.382], ["N", 0.1667, 0.6667, 0.3681], ["N", 0.3333, 1.0, 0.3681], ["N", 0.1667, 0.1667, 0.3681], ["N", 0.3333, 0.5, 0.3681], ["N", 0.5, 0.8333, 0.3681], ["N", 0.5, 0.3333, 0.3681], ["N", 0.6667, 0.6667, 0.3681], ["N", 0.8333, 1.0, 0.3681], ["N", 0.6667, 0.1667, 0.3681], ["N", 0.8333, 0.5, 0.3681], ["N", 0.0, 0.8333, 0.3681], ["N", 1.0, 0.3333, 0.3681], ["H", 0.3333, 1.0, 0.3461], ["H", 0.1667, 0.1667, 0.3461], ["H", 0.3333, 0.5, 0.3461], ["H", 0.5, 0.8333, 0.3461], ["H", 0.6667, 0.6667, 0.3461], ["H", 0.6667, 0.1667, 0.3461], ["H", 0.8333, 0.5, 0.3461], ["H", 0.0, 0.8333, 0.3461], ["H", 1.0, 0.3333, 0.3461], ["Ga", 0.0034, 0.5029, 0.003], ["Ga", 0.1608, 0.8302, 0.9999], ["Ga", 0.0005, 0.999, 0.9992], ["Ga", 0.1695, 0.3323, 0.0012], ["Ga", 0.3386, 0.6678, 0.9973], ["Ga", 0.3348, 0.1712, 0.9997], ["Ga", 0.4981, 0.4978, 0.0009], ["Ga", 0.666, 0.8327, 0.9983], ["Ga", 0.5026, 0.9999, 0.9988], ["Ga", 0.6678, 0.3296, 0.0037], ["Ga", 0.8295, 0.6632, 0.0004], ["Ga", 0.8347, 0.165, 0.0013], ["N", 0.173, 0.6699, 0.0137], ["N", 0.3321, 0.9997, 0.0118], ["N", 0.1669, 0.1663, 0.0147], ["N", 0.3342, 0.5006, 0.0139], ["N", 0.5005, 0.834, 0.0134], ["N", 0.5008, 0.3329, 0.015], ["N", 0.6648, 0.6643, 0.0137], ["N", 0.8333, 0.9983, 0.0134], ["N", 0.6676, 0.1631, 0.0151], ["N", 0.8348, 0.4996, 0.0153], ["N", 0.9946, 0.8297, 0.0145], ["N", 0.0027, 0.3339, 0.0141], ["Ga", 0.1691, 0.6682, 0.0559], ["Ga", 0.3336, 0.0001, 0.055], ["Ga", 0.1665, 0.1663, 0.0562], ["Ga", 0.3336, 0.5008, 0.0559], ["Ga", 0.5002, 0.8333, 0.0553], ["Ga", 0.4993, 0.3332, 0.0566], ["Ga", 0.6667, 0.6668, 0.0558], ["Ga", 0.8333, 0.999, 0.0556], ["Ga", 0.6665, 0.1652, 0.0567], ["Ga", 0.8337, 0.5007, 0.0569], ["Ga", 0.9992, 0.8331, 0.0561], ["Ga", 0.0005, 0.333, 0.0564], ["N", 0.0, 0.5, 0.07], ["N", 0.1667, 0.8333, 0.07], ["N", 0.0, 0.0, 0.07], ["N", 0.1667, 0.3333, 0.07], ["N", 0.3333, 0.6667, 0.07], ["N", 0.3333, 0.1667, 0.07], ["N", 0.5, 0.5, 0.07], ["N", 0.6667, 0.8333, 0.07], ["N", 0.5, 0.0, 0.07], ["N", 0.6667, 0.3333, 0.07], ["N", 0.8333, 0.6667, 0.07], ["N", 0.8333, 0.1667, 0.07], ["Ga", 0.0, 0.5, 0.1123], ["Ga", 0.1667, 0.8333, 0.1123], ["Ga", 0.0, 0.0, 0.1123], ["Ga", 0.1667, 0.3333, 0.1123], ["Ga", 0.3333, 0.6667, 0.1123], ["Ga", 0.3333, 0.1667, 0.1123], ["Ga", 0.5, 0.5, 0.1123], ["Ga", 0.6667, 0.8333, 0.1123], ["Ga", 0.5, 0.0, 0.1123], ["Ga", 0.6667, 0.3333, 0.1123], ["Ga", 0.8333, 0.6667, 0.1123], ["Ga", 0.8333, 0.1667, 0.1123], ["N", 0.1667, 0.6667, 0.1261], ["N", 0.3333, 1.0, 0.1261], ["N", 0.1667, 0.1667, 0.1261], ["N", 0.3333, 0.5, 0.1261], ["N", 0.5, 0.8333, 0.1261], ["N", 0.5, 0.3333, 0.1261], ["N", 0.6667, 0.6667, 0.1261], ["N", 0.8333, 1.0, 0.1261], ["N", 0.6667, 0.1667, 0.1261], ["N", 0.8333, 0.5, 0.1261], ["N", 0.0, 0.8333, 0.1261], ["N", 1.0, 0.3333, 0.1261], ["Ga", 0.1667, 0.6667, 0.1684], ["Ga", 0.3333, 1.0, 0.1684], ["Ga", 0.1667, 0.1667, 0.1684], ["Ga", 0.3333, 0.5, 0.1684], ["Ga", 0.5, 0.8333, 0.1684], ["Ga", 0.5, 0.3333, 0.1684], ["Ga", 0.6667, 0.6667, 0.1684], ["Ga", 0.8333, 1.0, 0.1684], ["Ga", 0.6667, 0.1667, 0.1684], ["Ga", 0.8333, 0.5, 0.1684], ["Ga", 0.0, 0.8333, 0.1684], ["Ga", 1.0, 0.3333, 0.1684], ["N", 0.0, 0.5, 0.1823], ["N", 0.1667, 0.8333, 0.1823], ["N", 0.0, 0.0, 0.1823], ["N", 0.1667, 0.3333, 0.1823], ["N", 0.3333, 0.6667, 0.1823], ["N", 0.3333, 0.1667, 0.1823], ["N", 0.5, 0.5, 0.1823], ["N", 0.6667, 0.8333, 0.1823], ["N", 0.5, 0.0, 0.1823], ["N", 0.6667, 0.3333, 0.1823], ["N", 0.8333, 0.6667, 0.1823], ["N", 0.8333, 0.1667, 0.1823], ["Ga", 0.0, 0.5, 0.2246], ["Ga", 0.1667, 0.8333, 0.2246], ["Ga", 0.0, 0.0, 0.2246], ["Ga", 0.1667, 0.3333, 0.2246], ["Ga", 0.3333, 0.6667, 0.2246], ["Ga", 0.3333, 0.1667, 0.2246], ["Ga", 0.5, 0.5, 0.2246], ["Ga", 0.6667, 0.8333, 0.2246], ["Ga", 0.5, 0.0, 0.2246], ["Ga", 0.6667, 0.3333, 0.2246], ["Ga", 0.8333, 0.6667, 0.2246], ["Ga", 0.8333, 0.1667, 0.2246], ["N", 0.1667, 0.6667, 0.2384], ["N", 0.3333, 1.0, 0.2384], ["N", 0.1667, 0.1667, 0.2384], ["N", 0.3333, 0.5, 0.2384], ["N", 0.5, 0.8333, 0.2384], ["N", 0.5, 0.3333, 0.2384], ["N", 0.6667, 0.6667, 0.2384], ["N", 0.8333, 1.0, 0.2384], ["N", 0.6667, 0.1667, 0.2384], ["N", 0.8333, 0.5, 0.2384], ["N", 0.0, 0.8333, 0.2384], ["N", 1.0, 0.3333, 0.2384], ["H", 0.3333, 1.0, 0.2605], ["H", 0.1667, 0.1667, 0.2605], ["H", 0.3333, 0.5, 0.2605], ["H", 0.5, 0.8333, 0.2605], ["H", 0.6667, 0.6667, 0.2605], ["H", 0.6667, 0.1667, 0.2605], ["H", 0.8333, 0.5, 0.2605], ["H", 0.0, 0.8333, 0.2605], ["H", 1.0, 0.3333, 0.2605], ["O", 0.719, 0.3082, 0.8639], ["O", 0.3597, 0.2695, 0.7224], ["Al", 0.1532, 0.5037, 0.6626], ["O", 0.2887, 0.6464, 0.8674], ["Al", 0.17, 0.6678, 0.8385], ["Al", 0.6924, 0.2015, 0.9436], ["O", 0.66, 0.3222, 0.9639], ["O", 0.6682, 0.0254, 0.8606], ["O", 0.5221, 0.2613, 0.765], ["O", 0.473, 0.9912, 0.6466], ["Sn", 0.0847, 0.3589, 0.8323], ["Sn", 0.7505, 0.1877, 0.7916], ["O", 0.5687, 0.7758, 0.7502], ["Al", 0.3177, 0.337, 0.9396], ["Sn", 0.9826, 0.6643, 0.6722], ["O", 0.9777, 0.642, 0.9087], ["Al", 0.2574, 0.4952, 0.8863], ["Sn", 0.5863, 0.5173, 0.8843], ["O", 0.8141, 0.9867, 0.8148], ["Al", 0.9821, 0.6496, 0.9467], ["O", 0.8909, 0.9231, 0.7454], ["Sn", 0.9617, 0.1373, 0.667], ["Sn", 0.7079, 0.7334, 0.667], ["O", 0.7584, 0.4957, 0.8062], ["Sn", 0.468, 0.8342, 0.8604], ["Sn", 0.9135, 0.7172, 0.7996], ["O", 0.5825, 0.0695, 0.7227], ["O", 0.822, 0.1554, 0.6453], ["O", 0.4314, 0.0118, 0.8679], ["Al", 0.8353, 0.0856, 0.8464], ["Al", 0.1636, 0.0042, 0.6677], ["O", 0.0158, 0.0116, 0.9606], ["O", 0.022, 0.9363, 0.901], ["O", 0.1022, 0.1084, 0.6932], ["O", 0.2959, 0.722, 0.7596], ["O", 0.2026, 0.1994, 0.9145], ["O", 0.1595, 0.1902, 0.7577], ["Sn", 0.3043, 0.2478, 0.8316], ["Al", 0.6467, 0.4621, 0.9483], ["O", 0.177, 0.3491, 0.9603], ["O", 0.8298, 0.9431, 0.6828], ["O", 0.0991, 0.4358, 0.9045], ["Al", 0.7204, 0.4553, 0.7671], ["O", 0.0361, 0.8534, 0.6914], ["Sn", 0.3992, 0.3636, 0.762], ["O", 0.8557, 0.6378, 0.7587], ["O", 0.011, 0.519, 0.6459], ["O", 0.3598, 0.9959, 0.7571], ["O", 0.759, 0.719, 0.7074], ["O", 0.2281, 0.463, 0.693], ["O", 0.5145, 0.3777, 0.8518], ["O", 0.6702, 0.8201, 0.9597], ["O", 0.0155, 0.5201, 0.9625], ["O", 0.9038, 0.1846, 0.7685], ["O", 0.1209, 0.3349, 0.6468], ["Sn", 0.5186, 0.7066, 0.9329], ["Sn", 0.3282, 0.8296, 0.672], ["Al", 0.6649, 0.3788, 0.8344], ["O", 0.7904, 0.5621, 0.8694], ["Sn", 0.9919, 0.0588, 0.7813], ["O", 0.3012, 0.4589, 0.7443], ["Sn", 0.953, 0.7663, 0.8768], ["O", 0.0412, 0.9209, 0.7949], ["Al", 0.7242, 0.8072, 0.8253], ["O", 0.5832, 0.5187, 0.6521], ["O", 0.2162, 0.0903, 0.8601], ["O", 0.5771, 0.746, 0.8468], ["O", 0.6016, 0.4017, 0.9138], ["O", 0.9799, 0.2555, 0.7107], ["Al", 0.6066, 0.1346, 0.8745], ["O", 0.0367, 0.0238, 0.6434], ["O", 0.4023, 0.3935, 0.8031], ["Sn", 0.4881, 0.8989, 0.7474], ["O", 0.067, 0.6703, 0.804], ["O", 0.7945, 0.3392, 0.76], ["O", 0.4095, 0.785, 0.7063], ["O", 0.8096, 0.5091, 0.6868], ["Al", 0.1467, 0.6063, 0.7801], ["O", 0.8408, 0.3391, 0.921], ["Sn", 0.8905, 0.4538, 0.8857], ["O", 0.6559, 0.693, 0.9053], ["Sn", 0.1656, 0.0123, 0.938], ["O", 0.3217, 0.1936, 0.9605], ["O", 0.3557, 0.6663, 0.9581], ["O", 0.5406, 0.0301, 0.9599], ["Sn", 0.4477, 0.1416, 0.7251], ["O", 0.1467, 0.6495, 0.6908], ["O", 0.1065, 0.81, 0.9613], ["Al", 0.1003, 0.1086, 0.884], ["O", 0.1248, 0.797, 0.8563], ["O", 0.6, 0.1236, 0.9118], ["O", 0.1093, 0.2055, 0.8144], ["O", 0.3265, 0.0091, 0.6887], ["O", 0.6025, 0.7863, 0.6423], ["O", 0.0715, 0.4907, 0.7492], ["Sn", 0.7111, 0.7194, 0.7506], ["O", 0.812, 0.6102, 0.9601], ["Al", 0.9308, 0.3183, 0.7419], ["Sn", 0.1798, 0.2814, 0.7184], ["O", 0.8585, 0.7112, 0.6448], ["O", 0.2962, 0.9645, 0.9215], ["O", 0.1878, 0.5354, 0.8105], ["O", 0.3363, 0.0885, 0.8153], ["O", 0.5452, 0.2633, 0.6907], ["O", 0.3316, 0.8317, 0.8292], ["O", 0.3181, 0.1408, 0.6459], ["O", 0.3023, 0.6606, 0.6469], ["O", 0.3834, 0.4911, 0.9105], ["Al", 0.4693, 0.1426, 0.6613], ["O", 0.8646, 0.7908, 0.8414], ["O", 0.4957, 0.4739, 0.9602], ["O", 0.7283, 0.7257, 0.7939], ["O", 0.1638, 0.8366, 0.6471], ["O", 0.8756, 0.2435, 0.827], ["O", 0.477, 0.8354, 0.9074], ["Al", 0.9229, 0.902, 0.7088], ["O", 0.5978, 0.5069, 0.7522], ["O", 0.5679, 0.0158, 0.7851], ["O", 0.0234, 0.4957, 0.8531], ["O", 0.2382, 0.3727, 0.8586], ["O", 0.6193, 0.2887, 0.6422], ["O", 0.8428, 0.1992, 0.9616], ["Al", 0.4584, 0.1029, 0.7887], ["Sn", 0.0149, 0.358, 0.9417], ["Al", 0.4518, 0.9687, 0.9251], ["O", 0.6103, 0.2219, 0.8138], ["Al", 0.2814, 0.9638, 0.8454], ["O", 0.9743, 0.1419, 0.8696], ["Sn", 0.2607, 0.6002, 0.7246], ["Al", 0.651, 0.4136, 0.6699]]}, "structure_after_r2scan": {"lattice_angstrom": [[9.567, 5.524, 0.0], [-9.567, 5.524, 0.0], [0.0, 0.0, 46.258]], "sites_fractional": [["Ga", 0.9985, 0.5, 0.606], ["Ga", 0.1685, 0.8338, 0.6057], ["Ga", 0.0028, 0.0004, 0.605], ["Ga", 0.1617, 0.3323, 0.6075], ["Ga", 0.3347, 0.6678, 0.6069], ["Ga", 0.3289, 0.1668, 0.6062], ["Ga", 0.5121, 0.5034, 0.611], ["Ga", 0.6626, 0.8329, 0.6052], ["Ga", 0.4991, 0.9987, 0.606], ["Ga", 0.6622, 0.3275, 0.6042], ["Ga", 0.8364, 0.6718, 0.6051], ["Ga", 0.8323, 0.1666, 0.6066], ["N", 0.1671, 0.6669, 0.5922], ["N", 0.3333, 0.0013, 0.5923], ["N", 0.1669, 0.1714, 0.592], ["N", 0.3386, 0.4997, 0.5961], ["N", 0.4964, 0.8332, 0.592], ["N", 0.4966, 0.3351, 0.5929], ["N", 0.6676, 0.6663, 0.5925], ["N", 0.8331, 0.9981, 0.5927], ["N", 0.6653, 0.1625, 0.5918], ["N", 0.8308, 0.4999, 0.5933], ["N", 0.0042, 0.8349, 0.5916], ["N", 0.9981, 0.3346, 0.592], ["Ga", 0.167, 0.667, 0.5504], ["Ga", 0.3334, 0.0002, 0.5504], ["Ga", 0.1672, 0.168, 0.5503], ["Ga", 0.3348, 0.4996, 0.552], ["Ga", 0.4991, 0.8334, 0.5501], ["Ga", 0.4987, 0.3343, 0.5508], ["Ga", 0.6659, 0.6657, 0.5505], ["Ga", 0.8334, 0.9999, 0.5506], ["Ga", 0.6666, 0.1655, 0.5501], ["Ga", 0.8334, 0.5001, 0.5505], ["Ga", 0.001, 0.8338, 0.5499], ["Ga", 0.9998, 0.3334, 0.5504], ["N", 0.0, 0.5, 0.5366], ["N", 0.1667, 0.8333, 0.5366], ["N", 0.0, 0.0, 0.5366], ["N", 0.1667, 0.3333, 0.5366], ["N", 0.3333, 0.6667, 0.5366], ["N", 0.3333, 0.1667, 0.5366], ["N", 0.5, 0.5, 0.5366], ["N", 0.6667, 0.8333, 0.5366], ["N", 0.5, 0.0, 0.5366], ["N", 0.6667, 0.3333, 0.5366], ["N", 0.8333, 0.6667, 0.5366], ["N", 0.8333, 0.1667, 0.5366], ["Ga", 0.0, 0.5, 0.4943], ["Ga", 0.1667, 0.8333, 0.4943], ["Ga", 0.0, 0.0, 0.4943], ["Ga", 0.1667, 0.3333, 0.4943], ["Ga", 0.3333, 0.6667, 0.4943], ["Ga", 0.3333, 0.1667, 0.4943], ["Ga", 0.5, 0.5, 0.4943], ["Ga", 0.6667, 0.8333, 0.4943], ["Ga", 0.5, 0.0, 0.4943], ["Ga", 0.6667, 0.3333, 0.4943], ["Ga", 0.8333, 0.6667, 0.4943], ["Ga", 0.8333, 0.1667, 0.4943], ["N", 0.1667, 0.6667, 0.4804], ["N", 0.3333, 1.0, 0.4804], ["N", 0.1667, 0.1667, 0.4804], ["N", 0.3333, 0.5, 0.4804], ["N", 0.5, 0.8333, 0.4804], ["N", 0.5, 0.3333, 0.4804], ["N", 0.6667, 0.6667, 0.4804], ["N", 0.8333, 1.0, 0.4804], ["N", 0.6667, 0.1667, 0.4804], ["N", 0.8333, 0.5, 0.4804], ["N", 0.0, 0.8333, 0.4804], ["N", 1.0, 0.3333, 0.4804], ["Ga", 0.1667, 0.6667, 0.4381], ["Ga", 0.3333, 1.0, 0.4381], ["Ga", 0.1667, 0.1667, 0.4381], ["Ga", 0.3333, 0.5, 0.4381], ["Ga", 0.5, 0.8333, 0.4381], ["Ga", 0.5, 0.3333, 0.4381], ["Ga", 0.6667, 0.6667, 0.4381], ["Ga", 0.8333, 1.0, 0.4381], ["Ga", 0.6667, 0.1667, 0.4381], ["Ga", 0.8333, 0.5, 0.4381], ["Ga", 0.0, 0.8333, 0.4381], ["Ga", 1.0, 0.3333, 0.4381], ["N", 0.0, 0.5, 0.4243], ["N", 0.1667, 0.8333, 0.4243], ["N", 0.0, 0.0, 0.4243], ["N", 0.1667, 0.3333, 0.4243], ["N", 0.3333, 0.6667, 0.4243], ["N", 0.3333, 0.1667, 0.4243], ["N", 0.5, 0.5, 0.4243], ["N", 0.6667, 0.8333, 0.4243], ["N", 0.5, 0.0, 0.4243], ["N", 0.6667, 0.3333, 0.4243], ["N", 0.8333, 0.6667, 0.4243], ["N", 0.8333, 0.1667, 0.4243], ["Ga", 0.0, 0.5, 0.382], ["Ga", 0.1667, 0.8333, 0.382], ["Ga", 0.0, 0.0, 0.382], ["Ga", 0.1667, 0.3333, 0.382], ["Ga", 0.3333, 0.6667, 0.382], ["Ga", 0.3333, 0.1667, 0.382], ["Ga", 0.5, 0.5, 0.382], ["Ga", 0.6667, 0.8333, 0.382], ["Ga", 0.5, 0.0, 0.382], ["Ga", 0.6667, 0.3333, 0.382], ["Ga", 0.8333, 0.6667, 0.382], ["Ga", 0.8333, 0.1667, 0.382], ["N", 0.1667, 0.6667, 0.3681], ["N", 0.3333, 1.0, 0.3681], ["N", 0.1667, 0.1667, 0.3681], ["N", 0.3333, 0.5, 0.3681], ["N", 0.5, 0.8333, 0.3681], ["N", 0.5, 0.3333, 0.3681], ["N", 0.6667, 0.6667, 0.3681], ["N", 0.8333, 1.0, 0.3681], ["N", 0.6667, 0.1667, 0.3681], ["N", 0.8333, 0.5, 0.3681], ["N", 0.0, 0.8333, 0.3681], ["N", 1.0, 0.3333, 0.3681], ["H", 0.3333, 1.0, 0.3461], ["H", 0.1667, 0.1667, 0.3461], ["H", 0.3333, 0.5, 0.3461], ["H", 0.5, 0.8333, 0.3461], ["H", 0.6667, 0.6667, 0.3461], ["H", 0.6667, 0.1667, 0.3461], ["H", 0.8333, 0.5, 0.3461], ["H", 0.0, 0.8333, 0.3461], ["H", 1.0, 0.3333, 0.3461], ["Ga", 0.0033, 0.5031, 0.003], ["Ga", 0.1604, 0.8304, 0.0], ["Ga", 0.0002, 0.9991, 0.9992], ["Ga", 0.1686, 0.3324, 0.0012], ["Ga", 0.3382, 0.6683, 0.9975], ["Ga", 0.3342, 0.1715, 0.9999], ["Ga", 0.4976, 0.4982, 0.0009], ["Ga", 0.6653, 0.8319, 0.9981], ["Ga", 0.502, 0.9998, 0.999], ["Ga", 0.6672, 0.3297, 0.0038], ["Ga", 0.8293, 0.6633, 0.0003], ["Ga", 0.8337, 0.1648, 0.0014], ["N", 0.1726, 0.6701, 0.0137], ["N", 0.3317, 0.9999, 0.0118], ["N", 0.1663, 0.1666, 0.0147], ["N", 0.3336, 0.5007, 0.0138], ["N", 0.5007, 0.8341, 0.0134], ["N", 0.5005, 0.3334, 0.015], ["N", 0.6649, 0.6644, 0.0136], ["N", 0.8328, 0.9981, 0.0132], ["N", 0.6672, 0.1634, 0.0151], ["N", 0.8347, 0.4998, 0.0151], ["N", 0.9942, 0.8298, 0.0144], ["N", 0.002, 0.3339, 0.014], ["Ga", 0.1691, 0.6683, 0.0559], ["Ga", 0.3334, 0.0001, 0.0551], ["Ga", 0.1664, 0.1663, 0.0563], ["Ga", 0.3335, 0.5008, 0.056], ["Ga", 0.5002, 0.8333, 0.0554], ["Ga", 0.4992, 0.3333, 0.0567], ["Ga", 0.6667, 0.6669, 0.0558], ["Ga", 0.8331, 0.9989, 0.0555], ["Ga", 0.6664, 0.1653, 0.0568], ["Ga", 0.8337, 0.5008, 0.0569], ["Ga", 0.9989, 0.833, 0.0561], ["Ga", 0.0004, 0.3331, 0.0565], ["N", 0.0, 0.5, 0.07], ["N", 0.1667, 0.8333, 0.07], ["N", 0.0, 0.0, 0.07], ["N", 0.1667, 0.3333, 0.07], ["N", 0.3333, 0.6667, 0.07], ["N", 0.3333, 0.1667, 0.07], ["N", 0.5, 0.5, 0.07], ["N", 0.6667, 0.8333, 0.07], ["N", 0.5, 0.0, 0.07], ["N", 0.6667, 0.3333, 0.07], ["N", 0.8333, 0.6667, 0.07], ["N", 0.8333, 0.1667, 0.07], ["Ga", 0.0, 0.5, 0.1123], ["Ga", 0.1667, 0.8333, 0.1123], ["Ga", 0.0, 0.0, 0.1123], ["Ga", 0.1667, 0.3333, 0.1123], ["Ga", 0.3333, 0.6667, 0.1123], ["Ga", 0.3333, 0.1667, 0.1123], ["Ga", 0.5, 0.5, 0.1123], ["Ga", 0.6667, 0.8333, 0.1123], ["Ga", 0.5, 0.0, 0.1123], ["Ga", 0.6667, 0.3333, 0.1123], ["Ga", 0.8333, 0.6667, 0.1123], ["Ga", 0.8333, 0.1667, 0.1123], ["N", 0.1667, 0.6667, 0.1261], ["N", 0.3333, 1.0, 0.1261], ["N", 0.1667, 0.1667, 0.1261], ["N", 0.3333, 0.5, 0.1261], ["N", 0.5, 0.8333, 0.1261], ["N", 0.5, 0.3333, 0.1261], ["N", 0.6667, 0.6667, 0.1261], ["N", 0.8333, 1.0, 0.1261], ["N", 0.6667, 0.1667, 0.1261], ["N", 0.8333, 0.5, 0.1261], ["N", 0.0, 0.8333, 0.1261], ["N", 1.0, 0.3333, 0.1261], ["Ga", 0.1667, 0.6667, 0.1684], ["Ga", 0.3333, 1.0, 0.1684], ["Ga", 0.1667, 0.1667, 0.1684], ["Ga", 0.3333, 0.5, 0.1684], ["Ga", 0.5, 0.8333, 0.1684], ["Ga", 0.5, 0.3333, 0.1684], ["Ga", 0.6667, 0.6667, 0.1684], ["Ga", 0.8333, 1.0, 0.1684], ["Ga", 0.6667, 0.1667, 0.1684], ["Ga", 0.8333, 0.5, 0.1684], ["Ga", 0.0, 0.8333, 0.1684], ["Ga", 1.0, 0.3333, 0.1684], ["N", 0.0, 0.5, 0.1823], ["N", 0.1667, 0.8333, 0.1823], ["N", 0.0, 0.0, 0.1823], ["N", 0.1667, 0.3333, 0.1823], ["N", 0.3333, 0.6667, 0.1823], ["N", 0.3333, 0.1667, 0.1823], ["N", 0.5, 0.5, 0.1823], ["N", 0.6667, 0.8333, 0.1823], ["N", 0.5, 0.0, 0.1823], ["N", 0.6667, 0.3333, 0.1823], ["N", 0.8333, 0.6667, 0.1823], ["N", 0.8333, 0.1667, 0.1823], ["Ga", 0.0, 0.5, 0.2246], ["Ga", 0.1667, 0.8333, 0.2246], ["Ga", 0.0, 0.0, 0.2246], ["Ga", 0.1667, 0.3333, 0.2246], ["Ga", 0.3333, 0.6667, 0.2246], ["Ga", 0.3333, 0.1667, 0.2246], ["Ga", 0.5, 0.5, 0.2246], ["Ga", 0.6667, 0.8333, 0.2246], ["Ga", 0.5, 0.0, 0.2246], ["Ga", 0.6667, 0.3333, 0.2246], ["Ga", 0.8333, 0.6667, 0.2246], ["Ga", 0.8333, 0.1667, 0.2246], ["N", 0.1667, 0.6667, 0.2384], ["N", 0.3333, 1.0, 0.2384], ["N", 0.1667, 0.1667, 0.2384], ["N", 0.3333, 0.5, 0.2384], ["N", 0.5, 0.8333, 0.2384], ["N", 0.5, 0.3333, 0.2384], ["N", 0.6667, 0.6667, 0.2384], ["N", 0.8333, 1.0, 0.2384], ["N", 0.6667, 0.1667, 0.2384], ["N", 0.8333, 0.5, 0.2384], ["N", 0.0, 0.8333, 0.2384], ["N", 1.0, 0.3333, 0.2384], ["H", 0.3333, 1.0, 0.2605], ["H", 0.1667, 0.1667, 0.2605], ["H", 0.3333, 0.5, 0.2605], ["H", 0.5, 0.8333, 0.2605], ["H", 0.6667, 0.6667, 0.2605], ["H", 0.6667, 0.1667, 0.2605], ["H", 0.8333, 0.5, 0.2605], ["H", 0.0, 0.8333, 0.2605], ["H", 1.0, 0.3333, 0.2605], ["O", 0.7218, 0.3081, 0.864], ["O", 0.361, 0.2688, 0.7225], ["Al", 0.1548, 0.5042, 0.6625], ["O", 0.2887, 0.6468, 0.8676], ["Al", 0.1715, 0.6688, 0.8383], ["Al", 0.6905, 0.2011, 0.9437], ["O", 0.6573, 0.3212, 0.9638], ["O", 0.67, 0.0263, 0.8607], ["O", 0.525, 0.262, 0.7651], ["O", 0.474, 0.9911, 0.6466], ["Sn", 0.0878, 0.3608, 0.8318], ["Sn", 0.7519, 0.1857, 0.7918], ["O", 0.5708, 0.7758, 0.7495], ["Al", 0.3156, 0.3372, 0.9397], ["Sn", 0.9841, 0.6649, 0.672], ["O", 0.9819, 0.6433, 0.9087], ["Al", 0.2549, 0.4945, 0.8864], ["Sn", 0.589, 0.5177, 0.8837], ["O", 0.8161, 0.9876, 0.8151], ["Al", 0.9819, 0.6498, 0.9466], ["O", 0.8934, 0.9232, 0.7457], ["Sn", 0.9615, 0.1383, 0.6676], ["Sn", 0.7102, 0.734, 0.6672], ["O", 0.7596, 0.4939, 0.8064], ["Sn", 0.4688, 0.8342, 0.8606], ["Sn", 0.9149, 0.7171, 0.7996], ["O", 0.5848, 0.0698, 0.7226], ["O", 0.8232, 0.1568, 0.6455], ["O", 0.4328, 0.0129, 0.8678], ["Al", 0.8371, 0.0867, 0.8466], ["Al", 0.1643, 0.0044, 0.6678], ["O", 0.0152, 0.0103, 0.9605], ["O", 0.0234, 0.9355, 0.9011], ["O", 0.1023, 0.1067, 0.6939], ["O", 0.2973, 0.7231, 0.7593], ["O", 0.2026, 0.199, 0.9144], ["O", 0.1598, 0.1923, 0.7577], ["Sn", 0.3053, 0.2479, 0.8315], ["Al", 0.6445, 0.461, 0.9482], ["O", 0.1743, 0.3487, 0.9602], ["O", 0.8311, 0.9446, 0.6833], ["O", 0.0931, 0.4317, 0.9038], ["Al", 0.7218, 0.4543, 0.7673], ["O", 0.0372, 0.8531, 0.6915], ["Sn", 0.4021, 0.3645, 0.7619], ["O", 0.8575, 0.6369, 0.7589], ["O", 0.0134, 0.521, 0.6459], ["O", 0.3615, 0.9967, 0.7569], ["O", 0.7613, 0.7209, 0.7076], ["O", 0.2287, 0.4633, 0.6929], ["O", 0.5167, 0.3774, 0.8515], ["O", 0.6668, 0.8149, 0.9595], ["O", 0.0159, 0.5204, 0.9624], ["O", 0.9042, 0.1827, 0.7685], ["O", 0.1214, 0.3352, 0.6469], ["Sn", 0.5147, 0.7027, 0.9328], ["Sn", 0.3293, 0.8298, 0.6718], ["Al", 0.6656, 0.3754, 0.8341], ["O", 0.7925, 0.5626, 0.8702], ["Sn", 0.994, 0.0586, 0.7813], ["O", 0.307, 0.4619, 0.7438], ["Sn", 0.9548, 0.7664, 0.8768], ["O", 0.0427, 0.9211, 0.7953], ["Al", 0.7252, 0.8072, 0.8252], ["O", 0.5841, 0.5192, 0.6522], ["O", 0.2176, 0.091, 0.8601], ["O", 0.5768, 0.7467, 0.8462], ["O", 0.5985, 0.4015, 0.9137], ["O", 0.9813, 0.2555, 0.7107], ["Al", 0.6078, 0.1347, 0.8746], ["O", 0.0378, 0.026, 0.6437], ["O", 0.4037, 0.3933, 0.8029], ["Sn", 0.4898, 0.8987, 0.7469], ["O", 0.0687, 0.6706, 0.8038], ["O", 0.7966, 0.3386, 0.7602], ["O", 0.411, 0.7851, 0.7061], ["O", 0.811, 0.5091, 0.6864], ["Al", 0.1494, 0.6077, 0.78], ["O", 0.8389, 0.3407, 0.9211], ["Sn", 0.8942, 0.4549, 0.8857], ["O", 0.6514, 0.6922, 0.9043], ["Sn", 0.1666, 0.0131, 0.9382], ["O", 0.3206, 0.1947, 0.9606], ["O", 0.3544, 0.6683, 0.9582], ["O", 0.5403, 0.0299, 0.96], ["Sn", 0.4501, 0.1422, 0.7252], ["O", 0.148, 0.6504, 0.6909], ["O", 0.1059, 0.81, 0.9613], ["Al", 0.1009, 0.1074, 0.8841], ["O", 0.1257, 0.7978, 0.856], ["O", 0.6002, 0.1228, 0.9118], ["O", 0.1123, 0.207, 0.8141], ["O", 0.3281, 0.0093, 0.6888], ["O", 0.6071, 0.79, 0.6428], ["O", 0.0738, 0.4895, 0.7495], ["Sn", 0.7131, 0.7193, 0.7504], ["O", 0.8107, 0.6089, 0.9599], ["Al", 0.9321, 0.3173, 0.7422], ["Sn", 0.182, 0.2825, 0.7185], ["O", 0.86, 0.7122, 0.6447], ["O", 0.2973, 0.9654, 0.9217], ["O", 0.1908, 0.5372, 0.8103], ["O", 0.3384, 0.0893, 0.8153], ["O", 0.547, 0.2636, 0.6908], ["O", 0.3332, 0.8321, 0.8292], ["O", 0.3187, 0.1401, 0.646], ["O", 0.3036, 0.6614, 0.6467], ["O", 0.3776, 0.4905, 0.9113], ["Al", 0.4702, 0.1425, 0.6614], ["O", 0.8635, 0.7876, 0.8414], ["O", 0.4943, 0.4743, 0.9601], ["O", 0.7307, 0.7272, 0.7937], ["O", 0.1644, 0.8369, 0.6472], ["O", 0.879, 0.2447, 0.8269], ["O", 0.4778, 0.8354, 0.9074], ["Al", 0.9271, 0.9058, 0.709], ["O", 0.5999, 0.5072, 0.7521], ["O", 0.5699, 0.015, 0.7846], ["O", 0.0251, 0.4968, 0.8527], ["O", 0.2401, 0.3752, 0.8584], ["O", 0.6188, 0.2885, 0.6421], ["O", 0.8405, 0.1985, 0.9615], ["Al", 0.4599, 0.1022, 0.7887], ["Sn", 0.0123, 0.3572, 0.9416], ["Al", 0.4522, 0.9679, 0.9253], ["O", 0.6118, 0.219, 0.8138], ["Al", 0.2831, 0.9646, 0.8454], ["O", 0.9755, 0.1412, 0.8698], ["Sn", 0.2616, 0.6005, 0.7245], ["Al", 0.6514, 0.4137, 0.6698]]}, "definitions": "The barrier for holes is the channel's valence edge less the insulator's, and that for electrons is the insulator's conduction edge less the channel's. By our own rule, the glass's valence edge passes over one filled level for every 20 anions, which in oxides usually puts it 0.2 to 0.7 eV under the highest, and with nitrogen can put it further. Its conduction edge passes over up to as many empty levels that are spread over fewer than ten atoms.", "run_times": ["r²SCAN and HSE06 on the channel's crystal (4 atoms): 11 s on 16 vCPUs (Intel Xeon).", "melt, quench and vibrations of the glass with PET-MAD, 6 runs (121 atoms): 2,527 to 3,013 s each on 4 vCPUs (AMD EPYC).", "r²SCAN relaxation of the glass in the DFT code, 6 runs (121 atoms): 102 to 208 s each on 16 vCPUs (AMD EPYC, Intel Xeon).", "levels of the glass in the DFT code, once with HSE06 and twice with dielectric-dependent PBE0, 6 runs (121 atoms): 276 to 430 s each on 16 vCPUs (AMD EPYC, Intel Xeon).", "melt and quench of the insulator on the channel with PET-MAD, 10 runs (298 atoms): 1,050 to 1,545 s each on 16 vCPUs (AMD EPYC).", "r²SCAN relaxation of the stack in the DFT code, 10 runs (388 atoms): 325 to 689 s each on 16 vCPUs (AMD EPYC, Intel Xeon)."]}